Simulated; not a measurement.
{"formula": "C8H22N8NiO10", "space_group": "P-1", "property": "effective masses", "method": {"name": "r²SCAN+rVV10 without spin–orbit coupling or phonons, as the bare bands' conductivity masses, averaged over each edge's carriers at 300 K", "program": "The DFT code and BoltzTraP2 26.3.1"}, "notes": ["A carrier's mass is the harmonic mean over directions.", "The distance to the next band is the least at one k-point, among the states within 0.1 eV of the edge.", "A density-of-states mass is that of one band with both spins which would hold as many carriers.", "The moments are held in their order, which a real crystal may have lost at 300 K. Another order, even of nearly the same energy, can halve or double a heavy mass.", "Values are capped at 50 mₑ. A heavier mass is only rough, and the interpolation's noise can make it far too light.", "Coordinates of k are in the reciprocal axes of the conventional cell.", "The remaining notes are on the crystal's structure and ground state.", "Without a U, the gap in r²SCAN+rVV10 of a compound with moments on an open d shell can be several times too narrow.", "r²SCAN+rVV10 can choose the wrong magnetic order, or give one to a crystal that really has none."], "caution": "Some of these results are doubtful; see the notes after them.", "structure": {"cell": {"a": 6.792, "b": 7.148, "c": 9.449, "alpha": 103.9, "beta": 102.96, "gamma": 111.9}, "sites": [["Ni", "1a", 0, 0, 0], ["C", "2i", 0.1179, 0.2598, 0.5621], ["C", "2i", 0.197, 0.7368, 0.1198], ["C", "2i", 0.2493, 0.7877, 0.8586], ["C", "2i", 0.3057, 0.7209, 0.9971], ["O", "2i", 0.1068, 0.8624, 0.1438], ["O", "2i", 0.1268, 0.8843, 0.8468], ["O", "2i", 0.2117, 0.6254, 0.2029], ["O", "2i", 0.2931, 0.2859, 0.1054], ["O", "2i", 0.3343, 0.7454, 0.7573], ["N", "2i", 0.0807, 0.7379, 0.4622], ["N", "2i", 0.2143, 0.2752, 0.4521], ["N", "2i", 0.2283, 0.2502, 0.6933], ["N", "2i", 0.3997, 0.2274, 0.4649], ["H", "2i", 0.136, 0.7074, 0.3705], ["H", "2i", 0.1069, 0.2373, 0.3428], ["H", "2i", 0.1642, 0.7382, 0.5668], ["H", "2i", 0.143, 0.2066, 0.7648], ["H", "2i", 0.2845, 0.5561, 0.9527], ["H", "2i", 0.2777, 0.4169, 0.151], ["H", "2i", 0.3673, 0.2281, 0.6939], ["H", "2i", 0.3509, 0.0908, 0.3733], ["H", "2i", 0.4344, 0.2941, 0.1695], ["H", "2i", 0.4888, 0.8166, 0.0588], ["H", "2i", 0.526, 0.3491, 0.4537]], "relaxed_in": "r²SCAN+rVV10", "starting_structure": "a measured one from the Crystallography Open Database"}, "values": {"electron_mass_mₑ": 24, "electron_masses_by_direction_mₑ": {"at 5° from b": 9.5, "at 20° from the normal to the bc plane": "over 50", "normal to the ab plane": "over 50"}, "electron_density_of_states_mass_mₑ": 10, "effective_density_of_conduction_states_at_300_K_per_cm3": 8.1e+20, "conduction_bottom_at": "zone-boundary point k = (0.5, −0.5, 0)", "distance_to_the_next_conduction_band_of_its_spin_eV": 0.08, "distance_to_the_conduction_bottom_of_the_other_spin_eV": 0.76, "hole_mass_mₑ": "over 50", "hole_masses_by_direction_mₑ": {"at 5° from [1−10]": 45, "at 8° from [110]": "over 50", "normal to the ab plane": "over 50"}, "hole_density_of_states_mass_mₑ": 19, "effective_density_of_valence_states_at_300_K_per_cm3": 2.1e+21, "valence_top_at": "zone-boundary point k = (0, 0.5, −0.5)", "distance_to_the_next_valence_band_of_its_spin_eV": 0.11, "distance_to_the_valence_top_of_the_other_spin_eV": 0.02}, "ground_state": {"method": "r²SCAN+rVV10", "program": "dft", "energy_above_hull_meV_per_atom": 110, "magnetic_order": "ferromagnetic", "kind_of_order_is_decided_in_this_method": false}, "notes_on_the_results": {"notes": ["Electrons, whose edge lies at the zone-boundary point k = (0.5, −0.5, 0): 9.51 mₑ at 5° from b, 59 at 20° from the normal to the bc plane and 960 normal to the ab plane, with a harmonic mean of 24.3. Their density-of-states mass, that of one band with both spins which would hold as many carriers as all their valleys do, is 10.1 mₑ. At the edge's own wavevector, the next band of its spin lies 0.15 eV higher. Among the states within 0.1 eV of the edge, that vertical distance falls to about 0.08 eV. The other spin's edge lies about 0.76 eV higher.", "Holes, whose edge lies at the zone-boundary point k = (0, 0.5, −0.5): 44.8 mₑ at 5° from [1−10], 82 at 8° from [110] and 2000 normal to the ab plane, with a harmonic mean of 86. Their density-of-states mass, that of one band with both spins which would hold as many carriers as all their valleys do, is 19.1 mₑ. At the edge's own wavevector, the next band of its spin lies 0.37 eV lower. Among the states within 0.1 eV of the edge, that vertical distance falls to about 0.11 eV. The other spin's edge lies about 0.02 eV lower.", "HSE06 puts the conduction bottom at Γ, so the electrons' masses may differ from these.", "HSE06 puts the valence top at zone-boundary point k = (−0.5, 0.5, 0.5), so the holes' masses may differ from these.", "The gap of these bands, 3.62 eV, is well under HSE06's, 6.07, but HSE06 can overstate the gaps of such compounds, so either may be the nearer.", "The remaining notes are on the crystal's structure and ground state.", "The magnetic order is undecided, since the lowest states are too close to rank with confidence."], "on_the_method": {"known_error": "We have no test on magnets or on crystals of molecules or on bands as narrow as its electrons' and holes', whose masses depend strongly on the functional, and whose real carriers often hop as small polarons."}}, "run_times": {"this_property": ["r²SCAN+rVV10 single point with band energies, 4 runs (49 atoms, 120 k-points, spin-polarised): from 49 s (bands at 76 k-points) to 1.7 min (bands at 320 k-points) on 16 vCPUs (AMD EPYC), summing to 5.2 min.", "BoltzTraP2, band interpolation and Boltzmann transport (49 atoms, 7 bands, 192 irreducible k-points): 3 s on 4 vCPUs (AMD EPYC).", "Together these used 84 vCPU-minutes."]}}